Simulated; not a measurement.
{"formula": "BaCa(BO3)F", "space_group": "Cm", "property": "Seebeck coefficient against doping and temperature", "of": {"carriers": "holes"}, "method": {"name": "Boltzmann equation at a constant relaxation time, on r²SCAN's bands with spin–orbit coupling", "program": "The DFT code and BoltzTraP2 26.3.1", "known_error": "In our only tests with gaps over 1 eV in r²SCAN, on three oxides and TiCoSb, whose gaps reach 2.2 eV, it fell short of all 14 measured coefficients, typically by a third."}, "notes": ["BoltzTraP2 interpolated the bands from 181 k-points that symmetry leaves distinct, and misses further points near the edges by about 1 meV.", "Each mass is that of one parabolic band with as many holes and the same conductivity or Seebeck coefficient.", "The values without an axis are for grains of all orientations side by side. In so low a symmetry the axes are the conductivity's principal ones, which are found anew at each doping and temperature.", "While one sign of carrier conducts, the coefficient depends on how the relaxation time changes with energy, and not on its length. The second set of values has scattering in proportion to the density of states, which in doped crystals missed measurements by more, nearly always falling short, and sometimes had the wrong sign.", "The highest power factor is sought among the dopings of 10¹⁷ to 10²¹ per cm³ that give the coefficient the carriers' own sign, and leave the Fermi level within 0.5 eV of the gap.", "Doping only moves the Fermi level in the static crystal's bands, which is crude at 10²¹ per cm³. Phonon drag and polarons are left out, and whether the crystal can be so doped or so heated isn't calculated.", "The remaining notes are on the crystal's structure and ground state.", "The gap in r²SCAN is typically 20 to 30% too narrow, by our tests."], "values": {"net_doping_per_cm3": [1e+18, 1e+19, 1e+20, 1e+21], "seebeck_coefficient_microvolt_per_K": {"300 K": [665, 467, 272, 90], "600 K": [719, 520, 321, 117], "900 K": [736, 537, 338, 130]}, "seebeck_coefficient_with_scattering_by_density_of_states_microvolt_per_K": {"300 K": [595, 397, 205, 41], "600 K": [676, 477, 279, 82], "900 K": [707, 508, 310, 105]}, "seebeck_coefficient_by_axis_microvolt_per_K": {"best conducting": {"300 K": [665, 467, 272, 89], "600 K": [718, 519, 321, 116], "900 K": [735, 536, 337, 129]}, "second": {"300 K": [668, 470, 275, 91], "600 K": [719, 521, 322, 117], "900 K": [736, 537, 338, 130]}, "third": {"300 K": [642, 444, 251, 93], "600 K": [720, 522, 324, 129], "900 K": [742, 543, 344, 140]}}, "conductivity_over_relaxation_time_1e18_per_ohm_m_s": {"300 K": [0.007, 0.07, 0.68, 5.1], "600 K": [0.0041, 0.041, 0.4, 3.1], "900 K": [0.0027, 0.027, 0.27, 2.2]}, "conductivity_over_relaxation_time_by_axis_1e18_per_ohm_m_s": {"best conducting": {"300 K": [0.011, 0.11, 1.0, 7.9], "600 K": [0.0063, 0.063, 0.61, 4.8], "900 K": [0.0042, 0.042, 0.41, 3.3]}, "second": {"300 K": [0.0088, 0.088, 0.85, 6.6], "600 K": [0.0052, 0.052, 0.51, 4.0], "900 K": [0.0035, 0.035, 0.34, 2.7]}, "third": {"300 K": [0.0015, 0.015, 0.14, 0.87], "600 K": [0.0008, 0.008, 0.078, 0.61], "900 K": [0.00055, 0.0054, 0.053, 0.44]}}, "fermi_level_below_the_valence_band_top_eV": {"300 K": [-0.14, -0.08, -0.02, 0.07], "600 K": [-0.34, -0.22, -0.1, 0.03], "900 K": [-0.56, -0.38, -0.2, -0.01]}, "conductivity_mass_in_electron_masses": {"300 K": [4.0, 4.0, 4.1, 5.5], "600 K": [6.9, 6.9, 7.1, 9.0], "900 K": [10, 10, 11, 13]}, "seebeck_mass_in_electron_masses": {"300 K": [3.8, 3.8, 3.8, 3.2], "600 K": [2.9, 2.9, 2.8, 2.2], "900 K": [2.2, 2.2, 2.1, 1.7]}, "highest_power_factor_over_relaxation_time_1e10_W_per_m_K2_s": {"300 K": 6.4, "600 K": 5.9, "900 K": 4.6}, "doping_at_that_power_factor_per_cm3": {"300 K": 3e+20, "600 K": 4e+20, "900 K": 5e+20}, "seebeck_coefficient_at_that_power_factor_microvolt_per_K": {"300 K": 176, "600 K": 198, "900 K": 202}, "gap_of_these_bands_eV": 4.53}, "structure": {"cell": {"a": 8.764, "b": 15.894, "c": 4.416, "beta": 90.69}, "sites": [["Ba", "2a", 0, 0, 0], ["Ba", "4b", 0.0787, 0.3494, 0.9376], ["Ca", "2a", 0.3355, 0, 0.4914], ["Ca", "4b", 0.4087, 0.3056, 0.4378], ["B", "2a", 0.7095, 0, 0.4639], ["B", "4b", 0.2193, 0.1629, 0.4528], ["O", "2a", 0.5913, 0, 0.6677], ["O", "4b", 0.1203, 0.0951, 0.4674], ["O", "4b", 0.1611, 0.244, 0.4467], ["O", "4b", 0.2697, 0.4252, 0.3629], ["O", "4b", 0.3756, 0.1508, 0.4449], ["F", "2a", 0.3105, 0, 0.9903], ["F", "4b", 0.4001, 0.3069, 0.9363]], "relaxed_in": "r²SCAN", "starting_structure": "a calculated one from the Materials Project"}, "ground_state": {"method": "r²SCAN", "program": "dft", "energy_above_hull_meV_per_atom": 7, "magnetic_order": "none"}, "notes_on_the_results": {"notes": ["The bands have a gap of 4.53 eV, against a gap of 4.53 eV without spin–orbit coupling.", "Within 0.3 eV of their top, the valence bands have maxima at the zone-boundary point k = (0, 0, 0.5) (one valley). Here k is in the reciprocal axes of the conventional cell. Valleys with a barrier of under 15 meV between them count as one.", "The remaining notes are on the crystal's structure and ground state.", "The crystal's relaxation began in space group P1 with 21 atoms in the primitive cell, and ended within 0.03 Å of the higher symmetry of space group Cm."]}, "run_times": {"this_property": ["r²SCAN+SOC single point with band energies, 3 runs (21 atoms, 36 k-points): from 58 s (bands at 7 k-points) to 5.3 min (bands at 140 k-points) on 16 vCPUs (Intel Xeon), summing to 8.6 min.", "BoltzTraP2, band interpolation and Boltzmann transport (21 atoms, 28 bands, 181 irreducible k-points): 11 s on 4 vCPUs (AMD EPYC).", "BoltzTraP2, band interpolation and search for valleys (21 atoms, 28 bands, 181 irreducible k-points): 3 s on 4 vCPUs (AMD EPYC).", "Together these used 2.3 vCPU-hours."]}}